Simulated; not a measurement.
{"formula": "BaP3NO11", "space_group": "P2_1/c", "property": "relaxed structure and formation energy", "method": {"name": "r²SCAN", "program": "dft", "known_error": "On oxides and halides in our tests, it missed measured formation enthalpies by 0.07 eV per atom and volumes by 1% on average. Its competing phases and elements may have used any of our builds. Put on one zero, their energies agreed within 0.13 meV per atom in nine of ten, but about one magnetic run in fifty ended in another state."}, "notes": ["The hull is built from a list of measured and predicted phases of these elements, in the same method. Most of those were relaxed by a learned potential and then loosely by DFT, which in a few left the potential's cell as it was.", "A label such as P1 counts that element's sites, in the structure's order.", "The formation energy is relative to bcc Ba, black P (measured enthalpies usually start from red P or else from white P, which lies higher), N₂ molecules and O₂ molecules.", "The gap in r²SCAN is typically 20 to 30% too narrow, by our tests."], "caution": "Some of these results are doubtful; see the notes after them.", "structure": {"cell": {"a": 7.173, "b": 12.666, "c": 12.541, "beta": 113.88}, "sites": [["Ba", "4e", 0.1312, 0.0568, 0.369], ["P", "4e", 0.1534, 0.6722, 0.6643], ["P", "4e", 0.0838, 0.6395, 0.4247], ["P", "4e", 0.3082, 0.6723, 0.0575], ["N", "4e", 0.3015, 0.2727, 0.603], ["O", "4e", 0.0338, 0.2366, 0.8654], ["O", "4e", 0.1514, 0.1531, 0.1483], ["O", "4e", 0.1237, 0.5984, 0.5503], ["O", "4e", 0.168, 0.5826, 0.0498], ["O", "4e", 0.2365, 0.6031, 0.7672], ["O", "4e", 0.1567, 0.5687, 0.3569], ["O", "4e", 0.2693, 0.1826, 0.6079], ["O", "4e", 0.1841, 0.7478, 0.9455], ["O", "4e", 0.3351, 0.7506, 0.1635], ["O", "4e", 0.4134, 0.1724, 0.0838], ["O", "4e", 0.4896, 0.1476, 0.4408]], "relaxed_in": "r²SCAN", "before_relaxation": {"source": "a calculated one from the Materials Project", "space_group": "P2_1/c", "cell": {"a": 7.257, "b": 12.339, "c": 13.189, "beta": 112.22}, "sites": [["Ba", "4e", 0.0868, 0.0515, 0.3505], ["P", "4e", 0.136, 0.6698, 0.6358], ["P", "4e", 0.1518, 0.651, 0.4187], ["P", "4e", 0.3407, 0.6643, 0.0646], ["N", "4e", 0.2595, 0.2468, 0.6463], ["O", "4e", 0.0486, 0.2371, 0.8982], ["O", "4e", 0.0609, 0.187, 0.1646], ["O", "4e", 0.1372, 0.6027, 0.5266], ["O", "4e", 0.175, 0.5816, 0.0348], ["O", "4e", 0.1922, 0.5906, 0.7272], ["O", "4e", 0.2267, 0.574, 0.3569], ["O", "4e", 0.2652, 0.156, 0.6769], ["O", "4e", 0.2906, 0.7449, 0.9576], ["O", "4e", 0.3269, 0.7488, 0.1557], ["O", "4e", 0.3535, 0.1917, 0.117], ["O", "4e", 0.4499, 0.1278, 0.4026]]}}, "values": {"formation_energy_eV_per_atom": -2.003, "energy_above_hull_meV_per_atom": 41, "cohesive_energy_eV_per_atom": 5.02, "band_gap_eV": 3.62, "gap_is_direct": false, "least_direct_gap_eV": 3.63, "density_g_per_cm3": 2.68, "volume_Å3_per_atom": 16.28, "magnetic_order": "none", "dimensions_of_bonding": 3, "is_polar": false, "nearest_neighbours_Å": {"N–O": 1.16, "P–O": 1.47, "Ba–O": 2.62}, "neighbours": {"Ba": "8 O at 2.62 to 3.18 Å", "P1, P2 and P3": "4 O at 1.47 to 1.65 Å", "N": "3 O (1 at 1.16, 1 at 1.17 and 1 at 1.69 Å, the nearest two 140° apart)", "O1, O5, O6 and O11": "1 P at 1.47 to 1.48 Å and 1 Ba at 2.62 to 2.75 Å", "O2": "1 P at 1.57 Å, 1 N at 1.69 Å (P–O–N 123°) and 1 Ba at 3.08 Å", "O3, O8 and O9": "2 P at 1.57 to 1.65 Å (123 to 137° apart)", "O4": "1 P at 1.49 Å and 2 Ba at 2.74 and 2.80 Å", "O7": "1 N at 1.17 Å and 1 Ba at 3.18 Å", "O10": "1 N at 1.16 Å"}, "shortest_distances_of_other_pairs_Å": {"Ba–P": 3.53}, "lowest_mixture_of_other_formulas": [{"formula": "Ba2P6O17", "space_group": "P2_1", "share_of_atoms": 0.781, "formation_energy_eV_per_atom": -2.573, "structure_is_from": "the Materials Project"}, {"formula": "N2O4", "space_group": "Im-3", "share_of_atoms": 0.188, "formation_energy_eV_per_atom": -0.176, "structure_is_from": "the Materials Project"}, {"formula": "O2", "space_group": "C2/m", "share_of_atoms": 0.031, "formation_energy_eV_per_atom": -0.028, "structure_is_from": "the Materials Project"}], "energy_above_that_mixture_meV_per_atom": 41}, "notes_on_the_results": {"notes": ["DFT reaches this structure both by itself and after a learned potential has taken the relaxation's first steps. No distortion of lower symmetry was looked for, except any that an order of spins or orbitals brings, so the crystal may be unstable against one.", "The crystal's relaxation moved far from the starting structure.", "Through its 8 O, Ba shares edges with 1 Ba and 1 P, and corners with 5 P and 2 N. Through its 4 O, P1 shares corners with 2 Ba and 2 P (P–O–P 123 to 126°). Through its 4 O, P2 shares an edge with 1 Ba, and corners with 2 P (P–O–P 126 to 137°) and 1 N. Through its 4 O, P3 shares corners with 3 Ba and 2 P (P–O–P 123 to 137°). Through its 3 O, N shares corners with 2 Ba and 1 P.", "No moments survive from a start with parallel spins.", "The band gap is indirect, from the zone-boundary point k = (0.5, 0, 0) to the zone-boundary point k = (0, 0, 0.5). The least direct gap lies at a point near k = (0.13, 0, −0.47). Here k is in the reciprocal axes of the conventional cell."]}, "run_times": {"relaxation_and_ground_state": ["The learned potential PET-MAD, first guess at the structure, which DFT may not use (64 atoms): 28 s on 4 vCPUs (Intel Xeon).", "r²SCAN single point, 3 runs (64 atoms): from 17 s (12 k-points, spin-polarised) to 24 s (54 k-points) on 16 vCPUs (AMD EPYC), summing to 60 s.", "r²SCAN relaxation, 3 runs (64 atoms): from 11 s (6 k-points, 2 steps) to 56 s (12 k-points, 18 steps) on 16 vCPUs (AMD EPYC), summing to 98 s.", "r²SCAN single point with band energies, 2 runs (64 atoms, 12 k-points): 35 s (bands at 38 k-points) and 49 s (bands at 56 k-points) on 16 vCPUs (AMD EPYC).", "Together these used 66 vCPU-minutes."]}}